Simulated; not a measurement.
{"formula": "Pd7Zn", "space_group": "I4/mmm", "property": "electric field gradients and quadrupole couplings", "method": {"name": "r²SCAN", "program": "our DFT code", "known_error": "In our tests on 74 crystals, 83 quadrupole couplings of various elements lay typically 10% from the measured ones, and within 25% four times in five, though small ones can be far off."}, "notes": ["The gradients are for atoms at rest. Vzz is the tensor's principal value of largest size. A coupling is the size of eQVzz/h, for the isotope's tabulated quadrupole moment Q (Stone, IAEA, INDC(NDS)-0833, 2021). A site's number counts its element's sites in the structure's order."], "caution": "Some of these results are doubtful; see the notes after them.", "values": {"sites": {"Pd1": {"Vzz_1e21_V_per_m2": null}, "Pd2": {"Vzz_1e21_V_per_m2": -2.19, "asymmetry": 0.0, "isotope": "105Pd", "quadrupole_coupling_size_MHz": 34.9, "highest_NQR_line_MHz": 10.5}, "Pd3": {"Vzz_1e21_V_per_m2": 0.75, "asymmetry": 0.79, "isotope": "105Pd", "quadrupole_coupling_size_MHz": 11.9, "highest_NQR_line_MHz": 3.27}, "Zn": {"Vzz_1e21_V_per_m2": -0.28, "asymmetry": 0.0, "Vzz_axis": "along c", "isotope": "67Zn", "quadrupole_coupling_size_MHz": 0.823, "highest_NQR_line_MHz": 0.247}}}, "structure": {"cell": {"a": 3.885, "c": 15.577}, "sites": [["Pd", "2a", 0, 0, 0], ["Pd", "4e", 0, 0, 0.2492], ["Pd", "8g", 0, 0.5, 0.1219], ["Zn", "2b", 0, 0, 0.5]], "relaxed_in": "r²SCAN", "starting_structure": "a calculated one from the Alexandria database"}, "ground_state": {"method": "r²SCAN", "program": "our DFT code", "energy_above_hull_meV_per_atom": 6, "magnetic_order": "none"}, "notes_on_the_results": {"notes": ["In 10²¹ V/m², Vzz comes out as +0.17 (asymmetry 0.00) at Pd1. That isn't given as a value, since it changes much with the k-points.", "The gradient at Pd2 and Pd3 is what is left of large parts that cancel. In our repeats of gradients over 0.3 × 10²¹ V/m² that passed our other checks, our DFT code's and VASP's sizes differed by over a quarter at 3 of 36 sites of Pd and 12 of 55 of Pt.", "At Pd2 and Pd3, a coarser mesh of k-points may change the gradient by up to a quarter, or by 0.04 × 10²¹ V/m² where it is small."]}, "run_times": {"this_property": ["Our DFT code, r²SCAN single point with electric field gradients (8 atoms, 3,456 k-points): 20 s on 16 vCPUs (AMD EPYC).", "Our DFT code, r²SCAN single point with electric field gradients (8 atoms, 1,600 k-points): 27 s on 4 vCPUs (AMD EPYC).", "Together these used 7.1 vCPU-minutes."]}}